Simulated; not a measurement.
{"formula": "Na2ZrSi2O7", "space_group": "P-1", "property": "phonon spectrum", "method": {"name": "harmonic phonons by finite displacements in r²SCAN", "program": "The DFT code for the forces and phonopy 4.13 for the interpolation, with our own scripts for the force constants and sums", "known_error": "In our tests of r²SCAN on insulators without moments, the highest optical frequency at Γ, without any longitudinal shift, was typically 1.3% from the measured one (91 crystals) and the entropy at 298 K 1.2% (62), with nine in ten within about 6 and 4%, but one soft polar mode was 30% too low."}, "notes": ["The force constants are from frozen waves at 8 distinct wavevectors, on a superlattice that is at least 10 Å across.", "The LO–TO splitting is from Born charges and ε∞ found by perturbation theory with r²SCAN.", "The optical frequencies at Γ are without the shift of the longitudinal modes.", "The sums over the modes are given whether or not the crystal survives to each temperature, and leave out anharmonicity and thermal expansion.", "An instability between the calculated wavevectors could be missed, as could a weak one to a uniform strain.", "The Debye temperature is that of a Debye spectrum with the same mean frequency, and can lie far from the usual one, which rests on the sound waves.", "The dispersion's lines are in the reciprocal axes of the conventional cell, and run from Γ up to the wave that doubles the primitive cell. A point with * is interpolated, which is least sure for the lowest branches, and can make a real mode imaginary. At ζ = 0 the longitudinal modes have their shift for that direction.", "Wavevectors q are in the reciprocal axes of the conventional cell.", "The remaining notes are on the crystal's structure and ground state.", "The gap in r²SCAN is typically 20 to 30% too narrow, by our tests."], "structure": {"cell": {"a": 5.436, "b": 6.579, "c": 8.836, "alpha": 71.28, "beta": 87.13, "gamma": 85.51}, "sites": [["Na", "2i", 0.2426, 0.382, 0.1009], ["Na", "2i", 0.2624, 0.153, 0.5052], ["Zr", "2i", 0.2824, 0.791, 0.2714], ["Si", "2i", 0.1806, 0.5618, 0.664], ["Si", "2i", 0.2737, 0.8509, 0.8542], ["O", "2i", 0.0327, 0.0083, 0.7943], ["O", "2i", 0.1036, 0.5042, 0.3235], ["O", "2i", 0.215, 0.6156, 0.8339], ["O", "2i", 0.2084, 0.7801, 0.5137], ["O", "2i", 0.3358, 0.7812, 0.0412], ["O", "2i", 0.3817, 0.3719, 0.6607], ["O", "2i", 0.4781, 0.0691, 0.2521]], "relaxed_in": "r²SCAN", "starting_structure": "a measured one from the Crystallography Open Database"}, "values": {"has_imaginary_modes": false, "highest_frequency_cm-1": 1138, "optical_frequencies_at_gamma_cm-1": [64, 93, 99, 103, 106, 119, 132, 133, 153, 156, 165, 166, 168, 178, 181, 187, 194, 195, 212, 216, 216, 225, 226, 237, 243, 250, 262, 271, 275, 284, 299, 317, 321, 326, 332, 346, 360, 371, 380, 407, 413, 413, 421, 457, 470, 485, 504, 541, 541, 553, 566, 589, 595, 690, 718, 851, 866, 898, 907, 927, 927, 935, 942, 974, 976, 981, 986, 1019, 1087], "highest_longitudinal_frequency_at_gamma_cm-1": 1138, "frequencies_at_zone_boundary_cm-1": {"q = (1/2, 1/2, 0)": [49, 62, 81, 96, 97, 104, 118, 126, 128, 138, 140, 151, 164, 164, 167, 172, 188, 192, 197, 199, 204, 213, 214, 219, 232, 234, 238, 245, 265, 269, 269, 272, 274, 283, 312, 313, 320, 327, 354, 361, 367, 378, 394, 407, 431, 440, 454, 466, 478, 502, 537, 548, 568, 577, 598, 611, 698, 710, 851, 864, 904, 907, 932, 937, 950, 961, 976, 978, 982, 984, 1077, 1108], "q = (0, 0, 1/2)": [50, 62, 69, 72, 97, 97, 109, 116, 126, 133, 134, 150, 154, 163, 165, 170, 176, 181, 189, 193, 198, 200, 211, 216, 218, 231, 247, 249, 251, 262, 271, 274, 300, 305, 316, 316, 337, 339, 360, 374, 378, 378, 402, 412, 414, 419, 466, 475, 487, 524, 543, 548, 559, 561, 592, 593, 707, 709, 861, 862, 913, 915, 929, 936, 940, 952, 973, 976, 998, 1002, 1051, 1118], "q = (0, 1/2, 1/2)": [57, 79, 95, 98, 98, 107, 120, 123, 132, 137, 142, 146, 154, 162, 166, 167, 178, 180, 185, 192, 192, 194, 202, 211, 211, 229, 235, 243, 252, 255, 258, 281, 297, 307, 318, 322, 341, 346, 355, 377, 391, 391, 396, 398, 423, 436, 461, 468, 481, 511, 543, 548, 557, 559, 592, 604, 706, 710, 868, 892, 905, 913, 919, 934, 939, 972, 972, 979, 986, 1008, 1015, 1112], "q = (1/2, 1/2, 1/2)": [62, 80, 99, 104, 116, 121, 126, 127, 134, 143, 144, 150, 158, 160, 165, 168, 174, 189, 196, 200, 204, 209, 211, 215, 225, 235, 238, 254, 255, 264, 265, 268, 280, 288, 307, 314, 337, 344, 354, 357, 368, 379, 394, 398, 430, 430, 466, 474, 479, 483, 545, 549, 566, 580, 605, 607, 702, 706, 860, 861, 913, 914, 920, 926, 951, 957, 973, 978, 982, 990, 1091, 1103], "q = (1/2, 0, 0)": [76, 79, 96, 105, 111, 115, 116, 125, 126, 140, 143, 158, 162, 168, 169, 174, 174, 180, 192, 194, 197, 200, 216, 219, 232, 243, 245, 246, 259, 259, 275, 283, 285, 302, 309, 317, 333, 336, 340, 345, 382, 383, 401, 407, 419, 427, 457, 464, 488, 498, 553, 553, 568, 573, 587, 598, 698, 713, 864, 864, 907, 914, 918, 931, 944, 952, 974, 977, 982, 985, 1101, 1122], "q = (1/2, 0, 1/2)": [83, 88, 88, 100, 106, 120, 126, 128, 133, 140, 147, 154, 157, 159, 163, 166, 180, 188, 192, 201, 206, 207, 210, 218, 226, 234, 246, 247, 253, 261, 271, 282, 294, 295, 306, 320, 330, 335, 342, 360, 380, 391, 396, 407, 425, 437, 445, 472, 484, 493, 547, 560, 563, 573, 587, 597, 706, 707, 866, 877, 891, 912, 919, 934, 940, 959, 971, 978, 985, 986, 1097, 1126], "q = (0, 1/2, 0)": [87, 88, 97, 102, 102, 106, 115, 116, 126, 127, 128, 143, 144, 165, 168, 169, 170, 179, 180, 184, 196, 196, 210, 211, 215, 218, 231, 238, 244, 272, 272, 276, 297, 308, 330, 331, 335, 347, 351, 365, 376, 389, 397, 403, 435, 443, 465, 469, 477, 510, 541, 547, 556, 560, 587, 605, 698, 715, 872, 872, 910, 911, 918, 930, 943, 962, 976, 981, 985, 1002, 1077, 1079]}, "dispersion_cm-1": {"(ζ, 0, 0)": {"ζ = 0": [0, 0, 0, 64, 93, 99, 103, 119, 119, 132, 133, 156, 157, 165, 166, 168, 178, 182, 187, 194, 198, 212, 216, 216, 225, 227, 237, 247, 250, 267, 271, 282, 299, 308, 320, 324, 332, 346, 358, 362, 371, 380, 407, 413, 421, 438, 469, 470, 490, 504, 541, 542, 554, 566, 589, 595, 690, 718, 851, 868, 907, 910, 927, 927, 942, 945, 976, 981, 983, 1019, 1081, 1116], "ζ = 1/4*": [45, 65, 83, 92, 97, 106, 116, 119, 128, 136, 146, 148, 160, 161, 168, 171, 179, 180, 185, 197, 199, 206, 216, 220, 222, 227, 236, 246, 261, 267, 274, 279, 290, 303, 318, 323, 332, 337, 340, 367, 375, 383, 406, 410, 420, 431, 461, 472, 483, 501, 546, 547, 562, 572, 589, 597, 693, 716, 856, 867, 906, 913, 916, 934, 943, 952, 977, 978, 982, 1003, 1090, 1120], "ζ = 1/2": [76, 79, 96, 105, 111, 115, 116, 125, 126, 140, 143, 158, 162, 168, 169, 174, 174, 180, 192, 194, 197, 200, 216, 219, 232, 243, 245, 246, 259, 259, 275, 283, 285, 302, 309, 317, 333, 336, 340, 345, 382, 383, 401, 407, 419, 427, 457, 464, 488, 498, 553, 553, 568, 573, 587, 598, 698, 713, 864, 864, 907, 914, 918, 931, 944, 952, 974, 977, 982, 985, 1101, 1122]}, "(0, ζ, 0)": {"ζ = 0": [0, 0, 0, 64, 93, 103, 103, 112, 119, 132, 133, 153, 156, 166, 167, 169, 178, 185, 187, 194, 197, 213, 216, 216, 225, 227, 237, 243, 250, 268, 271, 281, 284, 299, 320, 326, 332, 346, 358, 371, 380, 382, 407, 413, 421, 425, 470, 471, 488, 504, 541, 543, 561, 566, 591, 595, 695, 718, 851, 878, 907, 911, 927, 927, 942, 959, 976, 981, 981, 1019, 1066, 1088], "ζ = 1/4*": [51, 61, 76, 83, 99, 102, 106, 111, 120, 130, 139, 144, 151, 162, 165, 171, 176, 178, 186, 187, 200, 207, 210, 213, 224, 225, 232, 243, 247, 263, 274, 281, 289, 304, 323, 326, 335, 347, 355, 373, 379, 384, 394, 411, 431, 436, 462, 473, 482, 508, 540, 545, 560, 563, 588, 600, 696, 717, 860, 877, 906, 916, 920, 930, 942, 960, 975, 980, 983, 1011, 1071, 1086], "ζ = 1/2": [87, 88, 97, 102, 102, 106, 115, 116, 126, 127, 128, 143, 144, 165, 168, 169, 170, 179, 180, 184, 196, 196, 210, 211, 215, 218, 231, 238, 244, 272, 272, 276, 297, 308, 330, 331, 335, 347, 351, 365, 376, 389, 397, 403, 435, 443, 465, 469, 477, 510, 541, 547, 556, 560, 587, 605, 698, 715, 872, 872, 910, 911, 918, 930, 943, 962, 976, 981, 985, 1002, 1077, 1079]}, "(0, 0, ζ)": {"ζ = 0": [0, 0, 0, 64, 93, 99, 103, 108, 119, 132, 133, 153, 156, 165, 166, 175, 178, 182, 187, 194, 195, 212, 216, 216, 225, 230, 237, 244, 250, 269, 271, 284, 297, 299, 317, 321, 332, 346, 356, 371, 380, 383, 407, 413, 414, 421, 470, 471, 504, 505, 541, 543, 554, 566, 595, 596, 696, 718, 851, 868, 907, 925, 927, 935, 942, 952, 976, 980, 981, 1019, 1041, 1119], "ζ = 1/4*": [30, 37, 62, 72, 92, 97, 105, 108, 122, 127, 138, 156, 159, 160, 164, 169, 181, 183, 187, 195, 196, 204, 211, 220, 222, 227, 239, 248, 253, 266, 271, 281, 290, 307, 317, 321, 333, 348, 353, 371, 377, 381, 407, 413, 414, 420, 467, 476, 490, 519, 542, 544, 556, 564, 593, 595, 700, 715, 854, 867, 909, 921, 928, 936, 941, 952, 974, 976, 989, 1012, 1046, 1118], "ζ = 1/2": [50, 62, 69, 72, 97, 97, 109, 116, 126, 133, 134, 150, 154, 163, 165, 170, 176, 181, 189, 193, 198, 200, 211, 216, 218, 231, 247, 249, 251, 262, 271, 274, 300, 305, 316, 316, 337, 339, 360, 374, 378, 378, 402, 412, 414, 419, 466, 475, 487, 524, 543, 548, 559, 561, 592, 593, 707, 709, 861, 862, 913, 915, 929, 936, 940, 952, 973, 976, 998, 1002, 1051, 1118]}}, "density_of_states": {"bin_width_cm-1": 100, "percent_of_modes": [6, 23, 18, 13, 9, 8, 2, 2, 3, 13, 2, 1]}, "mean_frequency_cm-1": 427, "mean_frequency_by_element_cm-1": {"Na": 166, "Zr": 233, "Si": 595, "O": 482}, "debye_temperature_of_the_mean_frequency_K": 820, "widest_gap_cm-1": 133, "branch_groups": [{"branches": 56, "range_cm-1": [0, 611], "kinetic_energy_percent": {"O": 55, "Na": 21, "Si": 13, "Zr": 11}}, {"branches": 2, "range_cm-1": [690, 718], "kinetic_energy_percent": {"O": 54, "Si": 45}}, {"branches": 14, "range_cm-1": [851, 1138], "kinetic_energy_percent": {"O": 70, "Si": 29}}], "zero_point_energy_meV_per_atom": 79.5, "vibrational_free_energy_meV_per_atom": {"50 K": 79, "100 K": 78, "200 K": 69, "298 K": 54, "600 K": -27, "1000 K": -188}, "vibrational_entropy_J_per_K_mol_atoms": {"50 K": 1.1, "100 K": 4.5, "200 K": 12.0, "298 K": 18.4, "600 K": 32.4, "1000 K": 44.3}, "isochoric_heat_capacity_J_per_K_mol_atoms": {"50 K": 2.7, "100 K": 7.7, "200 K": 14.0, "298 K": 17.6, "600 K": 22.2, "1000 K": 23.8}, "isochoric_specific_heat_at_298_K_J_per_g_K": 0.691, "mean_on_site_force_constant_N_per_m": {"Na": 43, "Zr": 390, "Si": 743, "O": 303}, "rms_displacement_along_one_axis_at_298_K_Å": {"Na": 0.133, "Zr": 0.066, "Si": 0.068, "O": 0.095}, "rms_displacement_along_one_axis_at_0_K_Å": {"Na": 0.071, "Zr": 0.033, "Si": 0.041, "O": 0.059}, "rms_displacement_by_axis_at_298_K_Å": {"Na": {"a": 0.138, "b": 0.14, "c": 0.131}, "Zr": {"a": 0.064, "b": 0.067, "c": 0.068}, "Si": {"a": 0.067, "b": 0.068, "c": 0.069}, "O": {"a": 0.098, "b": 0.094, "c": 0.096}}}, "ground_state": {"method": "r²SCAN", "program": "dft", "energy_above_hull_meV_per_atom": 0, "magnetic_order": "none"}, "notes_on_the_results": {"notes": ["The zone's boundary is listed only where a wave doubles the cell. The softest mode there has 52% of its kinetic energy on O, 23% on Zr and 19% on Na."]}, "run_times": {"this_property": ["r²SCAN single point, 334 runs: from 8 s (24 atoms, 64 k-points) to 31 s (48 atoms, 32 k-points) on 16 vCPUs (AMD EPYC), summing to 1.9 h.", "r²SCAN DFPT permittivity and Born charges with their ground state (24 atoms, 45 k-points, further k-points of its own for the field's response): 19 s on 16 vCPUs (AMD EPYC).", "phonopy, phonon spectrum and thermal properties from given force constants (24 atoms): 14 s on 4 vCPUs (AMD EPYC).", "phonopy, phonon density of states from given force constants (24 atoms): 6 s on 4 vCPUs (AMD EPYC).", "phonopy, phonon dispersion from given force constants (24 atoms): 2 s on 4 vCPUs (AMD EPYC).", "Together these used 30 vCPU-hours."]}}